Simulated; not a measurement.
{"material": "amorphous SiO₂/largely crystalline HfO₂ with an oxide layer of 50% Ca and 50% Mg, at 10.9×10¹⁴ cations/cm²", "family": "thinner and thicker dipole layers between amorphous silica and largely crystalline hafnia", "design": {"dopant": "Ca", "codopant": "Mg", "share": 50, "cations": 12}, "added_cations_1e14_per_cm2": {"Ca": 5.44, "Mg": 5.44}, "method": "Learned potentials made this structure. NEP89 quenched the two films, and PET-MAD relaxed them, and then, with every mass set to 25 u, melted the middle of the stack at 5000 K, held it at 3200 K for 4.5 ps, cooled it to 1400 K in 9 ps and then to 100 K, and relaxed it. r²SCAN at 500 eV (PAW, Γ point, dipole correction) then relaxed it for up to 12 steps, towards 0.12 eV/Å. Atoms tagged 0 stayed where the potentials put them, and those tagged 2 moved as one body. The undoped stacks' and crystalline oxides' values were calculated beforehand in the DFT code, with the same PAW files. A threshold shift is the vacuum step of a blank, which is the same stack with a layer of HfO₂, less this stack's. The blank's layer has as many cations as this one. What HSE06 adds to the blank is taken from a blank with eight. No cell was tested for whether bonds still join the silica to the hafnia.", "check_against_measurements": "At this dose the method failed its check. With La, Al and Y, mean shifts from the blank were 0.37 V off, where predicting no shift gives 0.29, though the three came out in the measured order. From the stack with no layer, which wasn't the check's zero, they were 0.20 V off. The measured values were interpolated or scaled from other doses, and the other elements and quantities are unchecked at this one. No measured shift was compared for Ca. Measured with Mg alone, in other stacks: −0.2 V (Ritzenthaler et al., ICICDT 2015) and −0.5 V (Sato et al., VLSI Symposium 2008), both at unknown doses.", "limits": "There is no silicon channel, gate metal or fixed charge, and the layer was put at the interface by hand. The potentials have no explicit long-range electrostatics. PET-MAD's energies favour large dipoles more than r²SCAN's do, so it probably exaggerates differences between layers. The slab's free faces can set its gap. The melt's height is fixed by an assumed volume for each oxide, which the added thickness mostly repeats.", "note": "This is one small glass. Its step scatters from glass to glass by 0.6 to 1.2 V, depending on the layer, so only the mean of many is a prediction. A state's shares are as the DFT code divides it among the atoms, and another division would give other shares.", "zero_of_the_shifts": "The blank only adds HfO₂ to HfO₂, which should shift nothing, yet its vacuum step lies 0.41 ± 0.05 V from that of the stack with no layer, for an unknown cause. So the zero of these shifts is unsure by about that much, and those from the blank were mostly more negative than the measured ones.", "threshold_shift_of_all_cells_V": {"mean": -1.0, "standard_error": 0.08, "cells": 127, "mean_from_the_stack_with_no_layer": -0.579}, "r2SCAN": {"vacuum_step_hafnia_less_silica_eV": -1.143, "slab_gap_eV": 4.302, "highest_filled_state_shares": {"Si": 0.05, "O": 0.93, "Hf": 0.0, "Ca": 0.02, "Mg": 0.0}, "lowest_empty_state_shares": {"Si": 0.04, "O": 0.54, "Hf": 0.19, "Ca": 0.07, "Mg": 0.16}, "threshold_shift_V": -0.679, "largest_force_left_eV_per_angstrom": 0.119, "dopants": {"Ca": {"effective_coordination_number": 4.96, "oxygen_bond_angstrom": 2.336, "share_of_its_oxygens_on_Si": 0.6, "share_of_its_oxygens_on_Hf": 0.47}, "Mg": {"effective_coordination_number": 3.75, "oxygen_bond_angstrom": 1.968, "share_of_its_oxygens_on_Si": 0.7, "share_of_its_oxygens_on_Hf": 0.25}}, "Si_O_Si_bridges": 38, "oxygens_on_one_Si": 20, "O_O_bonds": 0}, "structure_from_the_learned_potentials": {"cell_angstrom": [10.5, 10.5, 29.0], "elements": "Si Si Si O O O O O Si O O O O O O O O O Si O Si O O O Si O O O O O Si O Si O O Si Si O Si Si Si O O O Si O O O Si O O Si O Si Si O O O O O O O O Si O O O Si Si O Si Si Hf O O Hf Hf O Hf O O O O O O Hf O Hf O Hf Hf O O Hf Hf O O O O Hf O O Hf O O O O Hf Hf Hf O Hf O O O O O Hf O O O O O Hf O Hf Hf O Hf O O O Hf O Hf O O O O O Hf O O O O Ca Mg O Mg Ca Mg Mg O Ca O Ca O Ca O Mg O O Ca Mg O O O O", "tags": "101000110010010110110100101010110101100011110110011011010001100101011000122122212221121222221212122211121121112211112121112121221111222221211121111111111111111111111111", "positions_angstrom": [[1.316, 5.796, 11.926], [5.356, 6.507, 5.862], [5.602, 1.453, 9.115], [4.18, 5.397, 5.701], [1.628, 4.806, 5.63], [1.114, 8.47, 7.796], [6.2, 0.045, 9.606], [3.943, 10.329, 10.908], [8.049, 5.33, 6.074], [6.78, 2.412, 8.527], [8.568, 9.797, 11.233], [6.089, 2.103, 6.01], [2.906, 4.525, 7.925], [10.205, 1.172, 10.422], [0.042, 10.028, 5.998], [0.16, 10.353, 12.697], [10.191, 9.5, 15.209], [6.75, 5.894, 5.269], [3.096, 5.567, 9.226], [1.233, 3.341, 17.782], [1.043, 8.726, 6.204], [5.272, 8.124, 9.871], [2.514, 9.02, 5.645], [9.442, 9.755, 8.33], [0.735, 1.913, 9.442], [4.476, 9.098, 7.548], [0.913, 7.041, 12.908], [7.927, 3.803, 6.582], [4.545, 4.332, 14.783], [8.487, 1.21, 6.779], [3.505, 1.433, 11.047], [2.596, 5.116, 12.689], [0.017, 8.71, 8.954], [8.515, 3.178, 11.336], [3.513, 2.834, 5.988], [5.361, 9.574, 10.614], [7.614, 9.604, 12.561], [0.571, 7.324, 5.544], [4.574, 1.642, 6.362], [4.758, 7.742, 8.382], [10.124, 10.288, 11.202], [7.461, 0.494, 13.402], [6.096, 9.292, 12.012], [2.259, 1.683, 10.004], [0.358, 5.767, 5.983], [0.309, 3.45, 9.647], [0.581, 9.256, 10.351], [5.62, 6.753, 7.445], [9.351, 6.058, 8.508], [1.919, 5.941, 10.361], [8.805, 5.031, 9.629], [4.083, 9.208, 5.968], [4.401, 5.162, 10.097], [9.65, 4.032, 10.672], [9.804, 0.37, 7.202], [9.697, 7.383, 9.32], [4.896, 7.964, 5.243], [0.142, 5.61, 7.603], [4.504, 1.344, 7.966], [3.655, 9.646, 15.615], [10.492, 4.875, 11.79], [0.369, 1.413, 7.906], [4.37, 0.25, 5.544], [1.251, 2.847, 16.173], [9.456, 5.36, 5.247], [3.392, 1.93, 12.553], [3.315, 7.041, 8.549], [5.886, 4.55, 13.854], [4.889, 0.047, 16.158], [8.207, 6.273, 7.394], [3.06, 4.377, 6.302], [7.349, 2.369, 6.991], [6.403, 7.245, 18.536], [9.904, 4.918, 23.701], [6.407, 7.725, 23.756], [8.124, 9.965, 19.582], [1.157, 8.876, 23.325], [9.906, 10.168, 23.702], [8.154, 3.626, 23.33], [6.106, 9.472, 16.143], [1.156, 7.406, 21.935], [1.154, 4.882, 21.743], [2.904, 4.918, 23.696], [1.14, 5.978, 18.106], [9.934, 8.749, 19.833], [2.906, 1.043, 22.226], [1.111, 0.761, 18.212], [8.158, 8.875, 23.33], [6.402, 2.476, 23.757], [6.405, 1.039, 22.232], [1.155, 3.626, 23.324], [8.153, 2.155, 21.943], [6.431, 3.465, 19.642], [2.906, 6.292, 22.226], [8.121, 4.502, 19.69], [4.664, 10.132, 21.744], [8.181, 8.447, 18.071], [2.906, 7.728, 23.752], [4.661, 4.883, 21.745], [4.656, 3.626, 23.327], [4.41, 3.357, 17.83], [2.842, 5.995, 20.077], [1.146, 9.842, 19.661], [8.156, 7.405, 21.94], [8.146, 5.992, 18.357], [8.325, 3.572, 17.604], [8.155, 4.879, 21.746], [2.885, 7.223, 18.399], [9.944, 7.27, 18.41], [2.955, 2.002, 18.321], [4.658, 7.407, 21.938], [9.903, 1.04, 22.229], [1.175, 8.491, 17.944], [9.98, 6.02, 20.084], [9.91, 3.446, 19.705], [6.403, 5.97, 20.15], [8.155, 10.13, 21.747], [8.041, 5.284, 16.39], [6.405, 4.916, 23.704], [9.851, 0.789, 20.068], [4.691, 5.88, 18.281], [6.5, 6.647, 16.45], [1.154, 10.132, 21.742], [9.845, 1.975, 18.258], [9.909, 7.728, 23.753], [4.71, 9.876, 19.613], [4.659, 8.876, 23.327], [1.153, 2.155, 21.935], [1.152, 4.645, 19.623], [4.5, 0.533, 17.796], [6.368, 0.698, 19.996], [2.892, 8.757, 19.828], [6.407, 6.29, 22.23], [4.656, 2.157, 21.937], [9.905, 6.291, 22.228], [6.406, 10.166, 23.705], [2.907, 10.169, 23.695], [8.308, 0.755, 17.984], [2.904, 2.478, 23.75], [4.659, 8.351, 18.095], [4.675, 4.475, 19.678], [3.037, 0.784, 20.017], [9.906, 2.478, 23.754], [6.421, 8.725, 19.907], [5.918, 3.29, 12.835], [1.524, 10.1, 16.204], [4.281, 4.976, 16.559], [5.393, 1.417, 15.5], [10.271, 8.562, 13.461], [9.505, 1.005, 14.232], [5.822, 1.56, 13.626], [3.039, 3.5, 13.745], [2.49, 1.808, 16.221], [6.41, 2.071, 17.798], [1.516, 3.956, 15.057], [1.264, 6.192, 15.241], [4.879, 2.178, 10.376], [6.543, 4.0, 10.784], [2.833, 3.438, 19.823], [4.194, 5.887, 11.872], [3.202, 6.714, 16.33], [8.272, 8.456, 13.458], [8.14, 8.655, 15.745], [4.758, 7.962, 16.022], [7.228, 4.48, 14.795], [9.586, 6.518, 16.216], [10.326, 2.064, 16.101], [5.74, 5.872, 12.938]]}, "structure_after_r2SCAN": {"cell_angstrom": [10.5, 10.5, 29.0], "elements": "Si Si Si O O O O O Si O O O O O O O O O Si O Si O O O Si O O O O O Si O Si O O Si Si O Si Si Si O O O Si O O O Si O O Si O Si Si O O O O O O O O Si O O O Si Si O Si Si Hf O O Hf Hf O Hf O O O O O O Hf O Hf O Hf Hf O O Hf Hf O O O O Hf O O Hf O O O O Hf Hf Hf O Hf O O O O O Hf O O O O O Hf O Hf Hf O Hf O O O Hf O Hf O O O O O Hf O O O O Ca Mg O Mg Ca Mg Mg O Ca O Ca O Ca O Mg O O Ca Mg O O O O", "tags": "101000110010010110110100101010110101100011110110011011010001100101011000122122212221121222221212122211121121112211112121112121221111222221211121111111111111111111111111", "positions_angstrom": [[1.453, 5.665, 11.923], [5.356, 6.507, 5.862], [5.599, 1.445, 9.11], [4.18, 5.397, 5.701], [1.628, 4.806, 5.63], [1.114, 8.47, 7.796], [6.246, 0.057, 9.605], [4.018, 10.27, 10.932], [8.049, 5.33, 6.074], [6.78, 2.412, 8.527], [8.688, 9.704, 11.213], [6.089, 2.103, 6.01], [2.906, 4.525, 7.925], [10.305, 1.123, 10.474], [0.042, 10.028, 5.998], [0.29, 10.169, 12.694], [10.312, 9.149, 15.154], [6.75, 5.894, 5.269], [3.156, 5.548, 9.21], [1.45, 2.904, 17.768], [1.043, 8.726, 6.204], [5.339, 8.118, 9.848], [2.514, 9.02, 5.645], [9.442, 9.755, 8.33], [0.782, 1.861, 9.43], [4.476, 9.098, 7.548], [1.121, 6.892, 12.934], [7.927, 3.803, 6.582], [4.725, 3.97, 14.651], [8.487, 1.21, 6.779], [3.484, 1.35, 10.981], [2.719, 4.948, 12.687], [0.017, 8.71, 8.954], [8.634, 3.115, 11.333], [3.513, 2.834, 5.988], [5.44, 9.551, 10.606], [7.792, 9.314, 12.526], [0.571, 7.324, 5.544], [4.574, 1.642, 6.362], [4.758, 7.742, 8.382], [10.24, 10.216, 11.208], [7.745, 0.037, 13.598], [6.216, 9.274, 12.001], [2.319, 1.537, 9.848], [0.358, 5.767, 5.983], [0.409, 3.405, 9.664], [0.674, 9.212, 10.318], [5.62, 6.753, 7.445], [9.351, 6.058, 8.508], [1.998, 5.855, 10.368], [8.894, 4.995, 9.633], [4.083, 9.208, 5.968], [4.486, 5.135, 10.028], [9.746, 3.996, 10.67], [9.804, 0.37, 7.202], [9.684, 7.389, 9.319], [4.896, 7.964, 5.243], [0.142, 5.61, 7.603], [4.504, 1.344, 7.966], [3.81, 9.204, 15.542], [10.592, 4.803, 11.812], [0.369, 1.413, 7.906], [4.37, 0.25, 5.544], [1.456, 2.476, 16.156], [9.456, 5.36, 5.247], [3.149, 1.841, 12.434], [3.315, 7.041, 8.549], [6.086, 3.992, 13.737], [5.041, -0.418, 16.123], [8.207, 6.273, 7.394], [3.06, 4.377, 6.302], [7.349, 2.369, 6.991], [6.571, 6.762, 18.456], [10.071, 4.392, 23.617], [6.574, 7.199, 23.672], [8.288, 9.472, 19.49], [1.324, 8.35, 23.242], [10.073, 9.642, 23.618], [8.321, 3.1, 23.246], [6.253, 9.004, 16.074], [1.323, 6.881, 21.851], [1.321, 4.356, 21.659], [3.071, 4.393, 23.613], [1.296, 5.518, 18.021], [10.098, 8.254, 19.744], [3.073, 0.517, 22.143], [1.282, 0.308, 18.135], [8.324, 8.35, 23.246], [6.569, 1.95, 23.673], [6.572, 0.514, 22.148], [1.322, 3.101, 23.241], [8.32, 1.629, 21.86], [6.601, 2.979, 19.572], [3.073, 5.767, 22.143], [8.286, 4.025, 19.597], [4.831, 9.606, 21.66], [8.336, 7.985, 17.968], [3.073, 7.203, 23.668], [4.828, 4.357, 21.661], [4.823, 3.1, 23.243], [4.581, 2.889, 17.759], [3.007, 5.496, 19.989], [1.31, 9.36, 19.566], [8.323, 6.88, 21.857], [8.312, 5.526, 18.262], [8.473, 3.114, 17.527], [8.322, 4.353, 21.663], [3.044, 6.743, 18.321], [10.1, 6.797, 18.326], [3.129, 1.534, 18.274], [4.825, 6.881, 21.855], [10.07, 0.514, 22.146], [1.336, 8.036, 17.84], [10.136, 5.524, 19.993], [10.074, 2.961, 19.634], [6.577, 5.473, 20.061], [8.322, 9.604, 21.663], [8.204, 4.826, 16.297], [6.572, 4.391, 23.62], [10.025, 0.284, 19.986], [4.853, 5.413, 18.21], [6.637, 6.151, 16.356], [1.321, 9.606, 21.659], [10.01, 1.505, 18.202], [10.076, 7.202, 23.669], [4.869, 9.37, 19.543], [4.826, 8.35, 23.244], [1.32, 1.629, 21.852], [1.325, 4.171, 19.547], [4.645, 0.045, 17.744], [6.529, 0.197, 19.905], [3.044, 8.252, 19.749], [6.574, 5.764, 22.147], [4.823, 1.631, 21.854], [10.072, 5.765, 22.145], [6.573, 9.64, 23.622], [3.074, 9.643, 23.612], [8.484, 0.288, 17.911], [3.07, 1.953, 23.667], [4.826, 7.878, 18.024], [4.843, 3.989, 19.595], [3.193, 0.275, 19.944], [10.073, 1.952, 23.67], [6.593, 8.223, 19.832], [6.095, 2.67, 12.811], [1.69, 9.685, 16.119], [4.481, 4.535, 16.465], [5.558, 0.97, 15.515], [10.417, 8.328, 13.373], [9.706, 0.73, 14.282], [6.111, 1.018, 13.7], [3.112, 3.28, 13.69], [2.657, 1.398, 16.158], [6.578, 1.587, 17.747], [1.7, 3.636, 15.089], [1.401, 5.883, 15.195], [4.849, 2.146, 10.363], [6.652, 3.822, 10.823], [3.014, 2.942, 19.785], [4.347, 5.615, 11.864], [3.375, 6.266, 16.255], [8.42, 8.035, 13.25], [8.293, 8.245, 15.622], [4.913, 7.508, 15.968], [7.412, 3.99, 14.7], [9.722, 6.089, 16.119], [10.514, 1.727, 16.09], [5.997, 5.224, 12.676]]}, "run_times": ["melt and quench of 2 cells with the learned potential PET-MAD, 64 runs (168 atoms): 3,122 to 6,261 s each on 4 vCPUs (AMD EPYC, Intel Xeon).", "r²SCAN relaxation, 127 runs (168 atoms): 114 to 1,164 s each on 16 vCPUs (AMD EPYC, Intel Xeon).", "HSE06 single point, 4 runs (168 atoms): 612 to 856 s each on 16 vCPUs (AMD EPYC, Intel Xeon)."]}